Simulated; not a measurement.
{"formula": "Cs2C2", "space_group": "P-62m", "property": "band gap under pressure", "method": {"name": "r²SCAN, from cells of slightly less and more volume with the shape and atoms relaxed, at 0 K", "program": "dft", "known_error": "In our tests of r²SCAN on nine mostly stiff crystals without moments, the gap's dE/d ln V was on average 1.0 eV from the measured one and its dE/dP 7 meV per GPa, though a soft crystal's error per GPa can be many times that."}, "notes": ["The remaining notes are on the crystal's structure and ground state.", "The gap in r²SCAN is typically 20 to 30% too narrow, by our tests."], "caution": "Some of these results are doubtful; see the notes after them.", "values": {"gap_slope_with_pressure_meV_per_GPa": -1.0, "gap_slope_with_log_volume_eV": 0.02, "least_direct_gap_slope_with_log_volume_eV": 0.01, "hydrostatic_bulk_modulus_GPa": 16.9}, "structure": {"cell": {"a": 8.611, "c": 5.965}, "sites": [["Cs", "3f", 0.2667, 0, 0], ["Cs", "3g", 0.5987, 0, 0.5], ["C", "2e", 0, 0, 0.3944], ["C", "4h", "1/3", "2/3", 0.1057]], "relaxed_in": "r²SCAN", "starting_structure": "a calculated one from the Open Quantum Materials Database"}, "ground_state": {"method": "r²SCAN", "program": "dft", "energy_above_hull_meV_per_atom": 237, "band_gap_eV": 3.29, "magnetic_order": "none"}, "notes_on_the_results": {"notes": ["With 2% less and more volume (steps of 0.02 in ln V), and the shape and atoms relaxed, the pressure changes by +0.35 and −0.32 GPa, which is a bulk modulus of 16.9 GPa. Each 1% of volume changes a by 0.31% and c by 0.37%.", "The r²SCAN gap changes by −1 meV when squeezed and by −1 meV when stretched, so dE/d ln V is 0.02 eV and dE/dP is −1.0 meV per GPa. The two sides differ, so that slope is rough.", "The least direct gap changes by −1 meV when squeezed and by −1 meV when stretched, so its dE/d ln V is 0.01 eV and its dE/dP is −0.4 meV per GPa. The two sides differ, so that slope is rough.", "A small strain leads to a lower energy, so the structure may be unstable, and these results are for it with its symmetry kept.", "A slope of under 1 eV in the volume is within the method's error, so even its sign is unsure.", "The remaining notes are on the crystal's structure and ground state.", "Another structure of this formula, one from the Materials Project in space group Pnma, lies 9 meV per atom below the crystal."]}, "run_times": {"this_property": ["r²SCAN relaxation in a fixed cell, 5 runs (12 atoms, 175 k-points): from 6 s (3 steps) to 12 s (2 steps) on 16 vCPUs, summing to 37 s.", "r²SCAN single point with band energies, 3 runs (12 atoms, 36 k-points, bands at 29 k-points): 22 to 23 s each on 4 vCPUs (Intel Xeon), summing to 67 s.", "Together these used 14 vCPU-minutes."]}}